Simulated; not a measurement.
{"formula": "TlMo2O2Cl7", "space_group": "Pmmn", "property": "magnetic ground state among collinear orders", "method": {"name": "r²SCAN+U+rVV10 (U = 2.7 eV on Mo)", "program": "dft", "known_error": "On oxides and halides with a U in our tests, it told rightly whether a magnet has a net moment or is an antiferromagnet in 158 of 184, missed measured ordered moments by 0.3 μB on average, and gave an order to 10 of 11 that really have none. Its competing phases and elements may have used any of our builds. Put on one zero, their energies agreed within 0.13 meV per atom in nine of ten, but about one magnetic run in fifty ended in another state."}, "notes": ["The moments are spins alone, and a site's is that within a sphere whose radius is about 0.4 of its atom's shortest bond. That holds only a third to three quarters of a 4d or 5d ion's spin.", "The values with spin–orbit coupling rest on a further run, with no atom moved and the spins started along c. All the others leave it out.", "A U can give moments to a compound with one d electron that really has none, as it does the metal SrVO₃, and VO₂, whose ions really pair."], "caution": "Some of these results are doubtful; see the notes after them.", "structure": {"origin_choice": 2, "cell": {"a": 6.894, "b": 9.517, "c": 8.813}, "sites": [["Tl", "2a", 0.25, 0.25, 0.0502], ["Mo", "4e", 0.25, 0.5659, 0.6777], ["O", "4e", 0.25, 0.0075, 0.5076], ["Cl", "2b", 0.25, 0.75, 0.9076], ["Cl", "4f", 0.5097, 0.25, 0.3996], ["Cl", "8g", 0.0085, 0.0559, 0.8061]], "relaxed_in": "r²SCAN+U+rVV10 (U = 2.7 eV on Mo)", "starting_structure": "a calculated one from the Materials Project"}, "values": {"magnetic_order": "antiferromagnetic", "kind_of_order_is_decided_in_this_method": true, "net_moment_μB_per_formula_unit": 0.0, "site_moments_μB": {"Mo": [0.4, -0.4], "O": [0.1, -0.1]}, "with_spin_orbit": {"sizes_of_spin_moments_μB": {"Mo": 0.4}}, "without_it_on_the_same_k_points": {"sizes_of_spin_moments_μB": {"Mo": 0.4}}, "list_of_orders": [{"order": "the ground state's order (spins opposed in none of the Mo–Mo pairs at 3.50 Å, half at 4.82 Å, none at 6.01 Å and half at 6.76 Å)", "energy_meV_per_magnetic_atom": -1.4}, {"order": "spins opposed in none of the Mo–Mo pairs at 3.50 Å, half at 4.82 Å, all at 6.01 Å and half at 6.76 Å", "energy_meV_per_magnetic_atom": -1.4}, {"order": "spins opposed in none of the Mo–Mo pairs at 3.50 Å, all at 4.82 Å, none at 6.01 Å and all at 6.76 Å", "energy_meV_per_magnetic_atom": -1.0}, {"order": "spins opposed in none of the Mo–Mo pairs at 3.50 Å, none at 4.82 Å, none at 6.01 Å and all at 6.76 Å", "energy_meV_per_magnetic_atom": -0.8}, {"order": "parallel spins", "energy_meV_per_magnetic_atom": 0}, {"order": "spins opposed in all of the Mo–Mo pairs at 3.50 Å, half at 4.82 Å, none at 6.01 Å and half at 6.76 Å", "energy_meV_per_magnetic_atom": 2.9}]}, "ground_state": {"method": "r²SCAN+U+rVV10", "program": "dft", "energy_above_hull_meV_per_atom": 34}, "notes_on_the_results": {"notes": ["By their coarse meshes of k-points, the list's energies can be several meV off.", "Spins are parallel out to 3.50 Å, and opposed in half of the Mo–Mo pairs at 4.82 Å and in none at 6.01 Å.", "This is the lowest state found from 19 collinear starts. The list's distances and energies, per Mo, are from rougher runs with fewer k-points, on the structure relaxed from parallel spins. With the full k-points, and relaxed only where that promised a gain, this state lies 1.4 meV per Mo below parallel spins. Relaxing this order promised next to no gain, so its structure is the one to which the parallel start relaxed. The list leaves out further states, from −0.2 up.", "The electrons with a U may settle in several states, and this is the lowest that a search found in this cell.", "A U works against bonds between atoms of Mo or W, and favours moments in their place. In our tests the U stretched the Mo–Mo pairs of four halides 0.6 to 0.7 Å beyond their measured lengths, which r²SCAN alone missed by 0.2 to 0.3. It stretched two other crystals' by 0.2, and left several as they were. In this crystal, atoms of Mo or W have moments, and their polyhedra share edges or faces. Not all such neighbours really bond. But if these do, their moments, their couplings and the gap may be false, and a form with shorter bonds may be more stable. An oxide may also seem much more stable than it is: of 36 with such moments, the U lowered the energy above the hull in 28, and by over 100 meV per atom in 11.", "The gap in r²SCAN+U+rVV10 may be too narrow, but a U on Mo or W can also open a gap in a crystal that is really a metal."]}}